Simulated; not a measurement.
{"property": "adsorption energy", "adsorbate": "Br", "adsorbate_name": "bromine atom", "adsorbate_formula": "Br", "surface": "bare Ru(0001)", "series": ["Adsorption of single atoms on bare Ru(0001), changing the element", "Adsorption of Br on the close-packed faces of bare metals, changing the metal", "Adsorption of Br on the metals, nitrides and oxides that meet in selective deposition, changing the surface", "Adsorption of Br on Ru(0001), changing how the surface is ended"], "definition": "The energy of the slab with one adsorbate, less those of the relaxed clean slab and the free adsorbate, so that a negative one means binding. It has no zero-point, thermal or spin–orbit term.", "method": "Plane-wave PAW DFT, with a dipole correction and Gaussian smearing of 0.2 eV, extrapolated to none. r²SCAN+rVV10 relaxed the slabs at a cutoff of 570 eV with a shifted 2×2 mesh, and their energies are single points with a shifted 3×3 mesh. rev-vdW-DF2, vdW-DF2 and RPBE each relaxed the lowest structure and its references again, with no search of its own (so a looser form may be lower in it) and with the slab scaled to its own lattice, at 510 eV (570 for vdW-DF2). The free adsorbate is in a box, at Γ with 0.01 eV of smearing. The DFT code's cutoffs are the middle of a smooth edge, and its single points have its search for lower electronic states. The slab's runs have no spin, and that with the adsorbate was tested for a magnetic state.", "slab": "The slab was cut from the bulk crystal, with 4 atomic layers. The lowest 2 are held at the bulk's places. Its cell has 64 Ru, and one adsorbate on one side, which is 0.99 per nm².", "search": "The learned potential PET-MAD with D3 and another learned potential proposed poses from 128 starts and 8 further moves. DFT took a few steps in 4 trials, and went on to relax 3. The search didn't look for reactions with the surface or for sites beneath it, which may lie lower. Starts were put in contact, so a barrier may lie between the gas and a structure here.", "known_errors": "Against 21 measured energies of atoms, CH₃, CO and NO on late transition metals, most at a higher coverage than ours, r²SCAN+rVV10 failed our check. It missed them by 0.55 eV on average (23% of their mean), always binding too strongly, and changes between like cases by 0.14 eV (38%). The other methods' errors in the energies were 20% in rev-vdW-DF2, 8% in vdW-DF2 and 8% in RPBE. For CO and NO alone r²SCAN+rVV10's error was 51%, and it put CO on another site on 4 of 5 metals where it is measured on top. None of those adsorbates had Br. Against the RPA on its own structures, on Cu, Ru, Mo and TiN, r²SCAN+rVV10 bound molecules more strongly by 0.42 eV on average (44%, in 38 cases), and atoms and radicals by 0.45 eV (12%, in 17). rev-vdW-DF2 did so by 21% and 13%. In 70 random cases, two searches that were at least as thorough as this one differed by over 0.05 eV in five (by up to 1.2 eV, or about 50%), and in a sixth only one of them found a minimum with the molecule whole. So a lower structure is missed in a few per cent or more. In 25 cases, 1.3 to 2 times the area moved the energy by 0.02 eV on average (1%), and 0.19 at most. On ten metallic faces two more held layers moved CO's and O's energies by 0.06 eV on average (2%), and by 0.13 at most.", "adsorption_energy_eV": {"r²SCAN+rVV10": -3.97, "rev-vdW-DF2": -3.79, "vdW-DF2": -3.16, "RPBE": -3.19}, "the_same_from_half_of_Br2_eV": {"r²SCAN+rVV10": -2.8, "rev-vdW-DF2": -2.55, "vdW-DF2": -2.11, "RPBE": -2.07}, "in_r²SCAN+rVV10": {"geometry": {"about": "A bond here is a distance within 0.4 Å of the sum of two covalent radii, or 0.3 Å with H.", "binding": "It is bonded to 3 Ru of the surface, in a hollow with no atom of the next layer beneath it.", "bonds_to_the_surface": {"adsorbate Br to surface Ru": {"ang": [2.58, 2.59, 2.59], "bond_index_ICOBI": [0.29, 0.29, 0.29]}}, "height_of_its_lowest_Br_over_the_outermost_Ru_ang": 2.07, "largest_move_in_the_slab_but_for_H_ang": {"Ru": 0.04}, "shortest_distance_to_its_periodic_images_ang": 10.79}, "parts_of_the_energy_eV": {"straining_the_slab": 0.04, "joining_the_two_in_those_shapes": -4.01}, "rVV10's_term_within_the_whole_eV": -0.24, "bader_charges_e": {"net_on_the_adsorbate's_atoms": -0.36, "at_its_closest_bonds_before_and_after": {"surface Ru": [-0.06, 0.04]}}, "work_function_clean_and_covered_eV": [5.15, 4.98], "d_band_centre_of_the_clean_site_from_the_fermi_level_eV": {"Ru": -1.59}, "moments_muB": {"free_adsorbate": 1.0, "clean_slab": 0.0, "slab_with_the_adsorbate": 0.0, "of_which_on_the_adsorbate_by_hirshfeld": 0.0}, "vibrations": {"about": "Harmonic and unscaled. The slab is fixed but for atoms bonded to the adsorbate (unless 6.5 or more times as heavy as their partner), so some modes are partly the slab's. The zero-point change is with all of it fixed. The adsorbed list has only modes with over 12% of their kinetic energy on the adsorbate. Modes against the surface are rough, and those under 100 cm⁻¹ aren't listed.", "adsorbed_per_cm": [226], "change_of_zero_point_energy_on_adsorption_eV": 0.02}, "other_relaxed_structures": [{"binding": "It is bonded to 3 Ru of the surface, in a hollow with an atom of the next layer beneath it.", "closest_bonds": ["adsorbate Br to surface Ru, 2.59 Å", "adsorbate Br to surface Ru, 2.59 Å"], "energy_from_the_same_zero_eV": -3.92}], "structure": {"about": "In Å, from the slab's nearest atom, with z along the outward normal.", "cell_ang": [[10.788, 0.0, 0.0], [-5.394, 9.343, 0.0], [0.0, 0.0, 23.0]], "adsorbate": ["Br 1.35 -0.78 2.06"], "nearest_atoms_of_the_slab": ["Ru 0.00 0.00 0.00", "Ru 1.36 -2.35 0.00", "Ru 2.71 0.00 0.00", "Ru -1.37 -2.36 -0.01", "Ru 1.36 2.37 -0.01", "Ru 4.08 -2.36 -0.02", "Ru 0.01 -1.57 -2.06", "Ru 1.36 0.78 -2.06", "Ru 2.71 -1.57 -2.06", "Ru -2.71 0.00 -0.01"]}}, "as_the_other_functionals_relaxed_it": {"rev-vdW-DF2": {"lattice_longer_by_percent": 0.5, "bond_from_its_Br_to_Ru_ang": 2.59}, "vdW-DF2": {"lattice_longer_by_percent": 3.6, "bond_from_its_Br_to_Ru_ang": 2.73}, "RPBE": {"lattice_longer_by_percent": 1.4, "bond_from_its_Br_to_Ru_ang": 2.63}}, "orbital_levels_from_the_vacuum_eV": {"about": "An empty level within 1.2 eV of the vacuum is left out.", "r²SCAN+rVV10": {"free_adsorbate": {"highest_filled": -7.73, "lowest_empty": -6.78}}}, "runs_below": "They are those on the slab with its adsorbate, and any that ran out of memory. The references' had like inputs, and are left out with their warnings. The first steps were stopped after six on purpose, which the DFT code can call a failure.", "run_times": ["relaxations with a learned potential, and not DFT (65 atoms): 3 s on one shared H100.", "search for poses with the learned potential PET-MAD-S 1.6.0 and D3 (65 atoms): 306 s on 16 vCPUs (AMD EPYC).", "r²SCAN+rVV10 first steps from several poses in the DFT code (65 atoms): 801 s on 8 vCPUs (AMD EPYC).", "r²SCAN+rVV10 relaxation (65 atoms): 142 s on 8 vCPUs (AMD EPYC).", "r²SCAN+rVV10 forces at displaced structures, for vibrations, in the DFT code (65 atoms): 1,901 s on 8 vCPUs (AMD EPYC).", "r²SCAN+rVV10 single point (65 atoms): 837 s on 16 vCPUs (AMD EPYC).", "r²SCAN+rVV10 single point (65 atoms): 241 s on 8 vCPUs (AMD EPYC).", "rev-vdW-DF2 relaxation (65 atoms): 61 s on 8 vCPUs (AMD EPYC).", "rev-vdW-DF2 single point (65 atoms): 68 s on 8 vCPUs (AMD EPYC).", "vdW-DF2 relaxation (65 atoms): 81 s on 8 vCPUs (AMD EPYC).", "vdW-DF2 single point (65 atoms): 63 s on 8 vCPUs (AMD EPYC).", "RPBE relaxation (65 atoms): 50 s on 8 vCPUs (AMD EPYC).", "RPBE single point (65 atoms): 65 s on 8 vCPUs (AMD EPYC)."]}